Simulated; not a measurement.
{"formula": "Mg10Si3O14F4", "space_group": "Pnnm", "property": "electric field gradients and quadrupole couplings", "method": {"name": "r²SCAN", "program": "dft", "known_error": "In our tests on 74 crystals, 83 quadrupole couplings of various elements lay typically 10% from the measured ones, and within 25% four times in five, though small ones can be far off."}, "notes": ["The gradients are for atoms at rest. Vzz is the tensor's principal value of largest size. A coupling is the size of eQVzz/h, for the isotope's tabulated quadrupole moment Q (Stone, IAEA, INDC(NDS)-0833, 2021). A site's number counts its element's sites in the structure's order.", "The remaining notes are on the crystal's structure and ground state.", "The measured crystal that matches it was made under high pressure, and may be only metastable at normal pressure.", "The gap in r²SCAN is typically 20 to 30% too narrow, by our tests."], "caution": "Some of these results are doubtful; see the notes after them.", "structure": {"cell": {"a": 5.031, "b": 13.944, "c": 8.629}, "sites": [["Mg", "4e", 0, 0, 0.3464], ["Mg", "4f", 0, 0.5, 0.3166], ["Mg", "4g", 0.3356, 0.1707, 0], ["Mg", "8h", 0.1519, 0.8244, 0.1797], ["Si", "2a", 0, 0, 0], ["Si", "4g", 0.0087, 0.3757, 0], ["O", "4g", 0.0074, 0.2563, 0], ["O", "4g", 0.2873, 0.5796, 0], ["O", "4g", 0.3076, 0.9192, 0], ["O", "8h", 0.1461, 0.0732, 0.1458], ["O", "8h", 0.1711, 0.4097, 0.1585], ["F", "8h", 0.0073, 0.2575, 0.3352]], "relaxed_in": "r²SCAN", "starting_structure": "a measured one from the Crystallography Open Database"}, "values": {"sites": {"Mg1": {"Vzz_1e21_V_per_m2": -0.57, "asymmetry": 0.36, "Vzz_axis": "at 48° to its shortest bond (to O)", "isotope": "25Mg", "quadrupole_coupling_size_MHz": 2.72, "highest_NQR_line_MHz": 0.796}, "Mg2": {"Vzz_1e21_V_per_m2": -0.34, "asymmetry": 0.48, "Vzz_axis": "at 69° to its shortest bond (to O)", "isotope": "25Mg", "quadrupole_coupling_size_MHz": 1.64, "highest_NQR_line_MHz": 0.471}, "Mg3": {"Vzz_1e21_V_per_m2": -0.57, "asymmetry": 0.97, "isotope": "25Mg", "quadrupole_coupling_size_MHz": 2.74, "highest_NQR_line_MHz": 0.728}, "Mg4": {"Vzz_1e21_V_per_m2": -0.69, "asymmetry": 0.73, "Vzz_axis": "towards a neighbouring O", "isotope": "25Mg", "quadrupole_coupling_size_MHz": 3.34, "highest_NQR_line_MHz": 0.925}, "Si1": {"Vzz_1e21_V_per_m2": 4.28, "asymmetry": 0.01}, "Si2": {"Vzz_1e21_V_per_m2": -1.82, "asymmetry": 0.36}, "O1": {"Vzz_1e21_V_per_m2": 5.7, "asymmetry": 0.16, "isotope": "17O", "quadrupole_coupling_size_MHz": 3.53, "highest_NQR_line_MHz": 1.05}, "O2": {"Vzz_1e21_V_per_m2": 6.83, "asymmetry": 0.36, "isotope": "17O", "quadrupole_coupling_size_MHz": 4.23, "highest_NQR_line_MHz": 1.24}, "O3": {"Vzz_1e21_V_per_m2": 4.75, "asymmetry": 0.18, "isotope": "17O", "quadrupole_coupling_size_MHz": 2.94, "highest_NQR_line_MHz": 0.877}, "O4": {"Vzz_1e21_V_per_m2": 3.9, "asymmetry": 0.25, "isotope": "17O", "quadrupole_coupling_size_MHz": 2.41, "highest_NQR_line_MHz": 0.716}, "O5": {"Vzz_1e21_V_per_m2": 6.38, "asymmetry": 0.19, "isotope": "17O", "quadrupole_coupling_size_MHz": 3.95, "highest_NQR_line_MHz": 1.18}, "F": {"Vzz_1e21_V_per_m2": -4.98, "asymmetry": 0.48}}}, "ground_state": {"method": "r²SCAN", "program": "dft", "energy_above_hull_meV_per_atom": 36, "magnetic_order": "none"}, "notes_on_the_results": {"notes": ["Where the asymmetry is near 1, Vzz's sign and axis say little."]}, "run_times": {"this_property": ["r²SCAN single point with electric field gradients (62 atoms, 60 k-points): 23 s on 16 vCPUs (AMD EPYC)."]}}